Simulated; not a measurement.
{"formula": "SnBiAsS", "space_group": "Pmm2", "property": "Bader charges", "method": {"name": "r²SCAN+rVV10, with Bader's analysis of the density", "program": "our DFT code", "known_error": "In our tests on over 100 crystals, our DFT code's and VASP's mean charges of an element differed by 0.01 e in the median, and by about 0.3 e at most, in perchlorates, where our DFT code's match a calculation with all the electrons."}, "notes": ["A Bader charge is not an oxidation state: in a salt it's usually smaller, and in an alloy it also counts how the atoms share the space.", "Our own script averages the atoms' charges, and gives any maximum of the density on a bond between two like atoms of a non-metal or metalloid to those atoms.", "Electrons between the atoms, as in an electride, count as an atom's unless the density has a maximum there.", "The values leave out spin–orbit coupling."], "structure": {"cell": {"a": 4.09, "b": 5.862, "c": 4.353}, "sites": [["Sn", "1a", 0, 0, 0], ["Bi", "1d", 0.5, 0.5, 0.4945], ["As", "1b", 0, 0.5, 0.0665], ["S", "1c", 0.5, 0, 0.5892]], "relaxed_in": "r²SCAN+rVV10", "starting_structure": "a calculated one from the Alexandria database"}, "values": {"mean_charges_e": {"Sn": 0.89, "Bi": 0.77, "As": -0.68, "S": -0.98}, "mean_basin_volumes_Å3": {"Sn": 23.9, "Bi": 26.3, "As": 27.3, "S": 26.9}}, "ground_state": {"method": "r²SCAN+rVV10", "program": "our DFT code", "energy_above_hull_meV_per_atom": 75, "magnetic_order": "none"}, "notes_on_the_results": {"notes": ["The remaining notes are on the crystal's structure and ground state.", "Spin–orbit coupling takes the ground state's density of states at the Fermi level from 0.06 to 0.09 per eV per atom."]}, "run_times": {"this_property": ["Our DFT code, r²SCAN+rVV10 single point with Bader charges (4 atoms, 1,936 k-points): 16 s on 16 vCPUs (Intel Xeon)."]}}